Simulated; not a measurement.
{"formula": "SrLaInO4", "space_group": "Pca2_1", "property": "point defect", "of": {"defect": "interstitial H"}, "method": {"name": "HSE06 supercell at one k-point, with the atoms held where r²SCAN left them after a search in PBEsol, and corrected for its size", "program": "VASP 6.6.1, with our DFT code for the band gap and the permittivities, and pydefect 0.10.1 for the correction", "known_error": "Hydrogen's levels were 0.09 eV from measured ones on average in eight semiconductors, though in wide gaps it came out deep where a shallow state is also seen."}, "notes": ["Charges from +1 to −1 were calculated, in a supercell of 112 atoms whose images lie 11.9 Å apart. There, at one mean-value k-point, away from Γ, VASP relaxed eleven defect structures with PBEsol, and then, with r²SCAN, the best at each charge that the defect held. A relaxation stops, often at its first step in the second functional, once it is predicted to gain under 4 meV more in the first or 8 meV in the second, and that gain is counted. One that runs out of steps may have up to 50 meV left. The size correction (after Kumagai and Oba) uses a static permittivity of 17.6 to 17.9 by axis.", "Only its likeliest places were calculated, so a lower one may have been missed. Only the nearest neighbours are listed, so longer bonds may be left out.", "The remaining notes are on the crystal's structure and ground state.", "The gap in r²SCAN is typically 20 to 30% too narrow, by our tests."], "caution": "Some of these results are doubtful; see the notes after them.", "values": {"host_band_gap_eV": 4.31, "stable_charges": [1, -1], "transition_levels": [{"charges": "+1/-1", "above_valence_band_eV": 3.21, "below_conduction_band_eV": 1.1}]}, "structure": {"cell": {"a": 12.557, "b": 5.945, "c": 5.86}, "sites": [["Sr", "4a", 0.1477, 0.2067, 0], ["La", "4a", 0.146, 0.6932, 0.4808], ["In", "4a", 0.0005, 0.2461, 0.4895], ["O", "4a", 0.0281, 0.46, 0.7804], ["O", "4a", 0.0324, 0.9511, 0.69], ["O", "4a", 0.1696, 0.3008, 0.4138], ["O", "4a", 0.1744, 0.7756, 0.0823]], "relaxed_in": "r²SCAN", "starting_structure": "a calculated one from the Materials Project"}, "ground_state": {"method": "r²SCAN", "program": "our DFT code", "energy_above_hull_meV_per_atom": 35, "magnetic_order": "none"}, "notes_on_the_results": {"notes": ["VASP then ran HSE06 on four of the defect's structures and on the perfect cell, with the atoms held. Those are the states that were stable in r²SCAN or might become so, and the hybrid hasn't tested any other charge. The valence-band top is the perfect cell's highest level, moved by r²SCAN's step from its k-point to the true top, and the gap of 4.3 eV is HSE06's by our DFT code.", "As the Fermi level rises through the gap, the defect's charge goes from +1 to −1. (+1/−1) lies 3.21 eV above the valence-band top and 1.10 eV below the conduction-band bottom. It takes more than one electron at once (negative U), and there the charge 0 lies 0.99 eV higher.", "Counting from the valence-band top, the study from r²SCAN's energies, in the same gap, has (+1/−1) at 3.09 eV.", "At a charge of +1, it has 1 O at 0.99 Å. At a charge of −1, it has 2 Sr at 2.33 to 2.39 Å, 2 La at 2.39 to 2.44 Å and 4 O at 2.40 to 2.73 Å.", "HSE06 often makes so wide a gap too narrow, by a few tenths of an eV or, in the widest, by over 2 eV, so levels may lie further from one edge or both than is given, and one just inside the true gap may be missed."]}, "run_times": {"this_property": ["Our DFT code, r²SCAN single point (28 atoms, 24 k-points): 27 s on 4 vCPUs (Intel Xeon 6975P-C).", "Our DFT code, HSE06 single point with band energies (28 atoms, 18 k-points, bands at 1 k-point): 2.5 min on 16 vCPUs (AMD EPYC).", "Our DFT code, r²SCAN single point with band energies (28 atoms, 75 k-points, bands at 4 k-points): 16 s on 4 vCPUs (AMD EPYC 9R05).", "Our DFT code, r²SCAN DFPT Γ-point phonons, permittivity and Born charges with their ground state (28 atoms, 24 k-points, further k-points of its own for the field's response): 7.1 min on 4 vCPUs (Intel Xeon 6975P-C).", "pydefect, finite-size charge corrections, 17 runs: 2 to 5 s each on 4 vCPUs, summing to 45 s.", "Its runs, timed or not, include those on the perfect crystal, and the semilocal search for the defect's structures."]}}